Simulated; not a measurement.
{"formula": "K2SrPaSe4", "space_group": "P2/m", "property": "Bader charges", "method": {"name": "r²SCAN+rVV10, with Bader's analysis of the density", "program": "our DFT code", "known_error": "In our tests on over 100 crystals, our DFT code's and VASP's mean charges of an element differed by 0.01 e in the median, and by about 0.3 e at most, in perchlorates, where our DFT code's match a calculation with all the electrons."}, "notes": ["A Bader charge is not an oxidation state: in a salt it's usually smaller, and in an alloy it also counts how the atoms share the space.", "Our own script averages the atoms' charges, and gives any maximum of the density on a bond between two like atoms of a non-metal or metalloid to those atoms.", "The values leave out spin–orbit coupling.", "The remaining notes are on the crystal's structure and ground state.", "Few compounds of Pa have been made, so a missing competing phase is likelier than usual.", "A partly filled 5f shell has several states in r²SCAN, and a calculation can end in one that is up to 0.1 eV per atom above the lowest, with another gap and another ranking of the magnetic orders.", "r²SCAN puts the filled 5f levels of protactinium too high and the empty ones too low, so the real gap may be much wider than r²SCAN's.", "With spin–orbit coupling a gap in r²SCAN+rVV10 is usually too narrow, so it needn't be nearer the real one than the gap without.", "r²SCAN+rVV10 can choose the wrong magnetic order, or give one to a crystal that really has none."], "caution": "The crystal's structure or ground state is in some doubt; see the notes after the results.", "structure": {"cell": {"a": 7.577, "b": 4.361, "c": 7.93, "beta": 108.33}, "sites": [["K", "1a", 0, 0, 0], ["K", "1e", 0.5, 0.5, 0], ["Sr", "1f", 0, 0.5, 0.5], ["Pa", "1g", 0.5, 0, 0.5], ["Se", "2m", 0.2616, 0, 0.7143], ["Se", "2n", 0.28, 0.5, 0.2888]], "relaxed_in": "r²SCAN+rVV10", "starting_structure": "a calculated one from the Alexandria database"}, "values": {"mean_charges_e": {"K": 0.8, "Sr": 1.49, "Pa": 2.12, "Se": -1.31}, "mean_basin_volumes_Å3": {"K": 21.9, "Sr": 19.2, "Pa": 22.0, "Se": 40.9}}, "ground_state": {"method": "r²SCAN+rVV10", "program": "our DFT code", "energy_above_hull_meV_per_atom": 9, "magnetic_order": "antiferromagnetic"}, "notes_on_the_results": {"notes": ["The remaining notes are on the crystal's structure and ground state.", "The ground state's moments on protactinium are the spins alone, without the orbital moments that spin–orbit coupling brings. The real moments on protactinium, and their order, may be quite different, or they may vanish."]}, "run_times": {"this_property": ["Our DFT code, r²SCAN+rVV10 single point with Bader charges (16 atoms, 72 k-points, spin-polarised): 87 s on 16 vCPUs (Intel Xeon)."]}}